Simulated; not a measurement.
{"formula": "Rh5IrPd2", "space_group": "I4/mmm", "property": "relaxed structure and formation energy", "method": {"name": "r²SCAN", "program": "dft", "known_error": "On alloys and other crystals with few anions or none in our tests, it missed measured formation enthalpies by 0.05 eV per atom and volumes by 1.5% on average. Its competing phases and elements may have used any of our builds. Put on one zero, their energies agreed within 0.13 meV per atom in nine of ten, but about one magnetic run in fifty ended in another state."}, "notes": ["A learned potential took the relaxation's first steps, and DFT finished it. No distortion of lower symmetry was looked for, except any that an order of spins or orbitals brings, so the crystal may be unstable against one.", "The values with spin–orbit coupling rest on a further run, with no atom moved. All the others leave it out.", "The hull is built from a list of measured and predicted phases of these elements, in the same method. Most of those were relaxed by a learned potential and then loosely by DFT, which in a few left the potential's cell as it was.", "In our tests the cohesive energies of 22 transition metals missed by 0.4 eV per atom on average, and a compound carries its elements' errors in proportion.", "The states at the Fermi level are averaged over about 0.1 eV.", "A label such as Rh1 counts that element's sites, in the structure's order.", "The formation energy is relative to fcc Rh, fcc Ir and fcc Pd (ferromagnetic in r²SCAN, unlike the real metal; the moments lower that metal by about 10 meV per Pd atom).", "Our list of phases has no other structure of this formula, so none was compared."], "values": {"formation_energy_eV_per_atom": 0.033, "energy_above_hull_meV_per_atom": 44, "cohesive_energy_eV_per_atom": 5.28, "band_gap_eV": 0.0, "states_at_fermi_level_per_eV_per_atom": 1.28, "unenhanced_sommerfeld_coefficient_mJ_per_K2_per_mol_of_atoms": 3.02, "density_g_per_cm3": 13.55, "volume_Å3_per_atom": 14.08, "magnetic_order": "none", "formation_energy_with_spin_orbit_eV_per_atom": 0.027, "band_gap_with_spin_orbit_eV": 0.0, "states_at_fermi_level_with_spin_orbit_per_eV_per_atom": 1.28, "dimensions_of_bonding": 3, "is_polar": false, "nearest_neighbours_Å": {"Rh–Ir": 2.66, "Rh–Rh": 2.66, "Pd–Pd": 2.71}, "neighbours": {"Rh1": "8 Rh at 2.66 Å and 4 Ir at 2.71 Å [cuboctahedron]", "Rh2": "6 Rh (2 at 2.66 and 4 at 2.71 Å), 2 Ir at 2.66 Å and 4 Pd (2 at 2.75 and 2 at 2.77 Å) [cuboctahedron]", "Ir": "12 Rh (8 at 2.66 and 4 at 2.71 Å) [cuboctahedron]", "Pd": "4 Pd at 2.71 Å and 8 Rh (4 at 2.75 and 4 at 2.77 Å) [cuboctahedron]"}, "shortest_distances_of_other_pairs_Å": {"Ir–Ir": 3.83, "Ir–Pd": 3.85}, "lowest_mixture_of_other_formulas": [{"formula": "Rh4Ir", "space_group": "I4/m", "share_of_atoms": 0.625, "formation_energy_eV_per_atom": -0.018, "structure_is_from": "Alexandria"}, {"formula": "Pd", "share_of_atoms": 0.25}, {"formula": "Rh", "share_of_atoms": 0.125}], "energy_above_that_mixture_meV_per_atom": 44}, "structure": {"cell": {"a": 3.829, "c": 15.369}, "sites": [["Rh", "2a", 0, 0, 0], ["Rh", "8g", 0, 0.5, 0.1203], ["Ir", "2b", 0, 0, 0.5], ["Pd", "4e", 0, 0, 0.2492]], "relaxed_in": "r²SCAN", "before_relaxation": {"source": "a calculated one from the Alexandria database", "space_group": "I4/mmm", "cell": {"a": 3.87, "c": 15.499}, "sites": [["Rh", "2a", 0, 0, 0], ["Rh", "8g", 0, 0.5, 0.1205], ["Ir", "2b", 0, 0, 0.5], ["Pd", "4e", 0, 0, 0.2492]]}}, "notes_on_the_results": {"notes": ["No lower state came from starting with parallel or opposed spins. The first, coarse run had moments, which died in the relaxation."]}, "run_times": {"relaxation_and_ground_state": ["The learned potential PET-MAD, first guess at the structure, which DFT may not use (8 atoms): 9 s on 4 vCPUs (Intel Xeon).", "r²SCAN single point, 20 runs: from 8 s (8 atoms, 400 k-points, light settings) to 37 s (16 atoms, 196 k-points, spin-polarised, light settings) on 4 vCPUs (AMD EPYC), summing to 6.0 min.", "r²SCAN single point, 2 runs (16 atoms, spin-polarised, light settings): 13 s (200 k-points) and 26 s (288 k-points) on 16 vCPUs (AMD EPYC).", "r²SCAN relaxation, 2 runs (8 atoms, 400 k-points, spin-polarised, 5 steps): 10 to 12 s each on 16 vCPUs (AMD EPYC).", "r²SCAN single point with band energies (8 atoms, 400 k-points, bands at 172 k-points): 24 s on 4 vCPUs (AMD EPYC).", "r²SCAN single point with density of states (8 atoms, 243 k-points, 1,944-point k-mesh for the density of states): 20 s on 4 vCPUs (AMD EPYC).", "r²SCAN+SOC single point with density of states (8 atoms, 243 k-points, 1,944-point k-mesh for the density of states): 21 s on 16 vCPUs (AMD EPYC).", "Together these used 49 vCPU-minutes."]}}